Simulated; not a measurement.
{"defect": "interstitial O", "place": "0.5 Å into the Al₀.₂₅Ga₀.₇₅N from interface 1, the Ga face, (0001), of Al₀.₂₅Ga₀.₇₅N under Al₂O₃", "stack": "Al₂O₃ on Al₀.₂₅Ga₀.₇₅N(0001)", "series": ["interstitial O in a stack of Al₂O₃ on Al₀.₂₅Ga₀.₇₅N(0001), by its depth at interface 1, the Ga face, (0001), of Al₀.₂₅Ga₀.₇₅N under Al₂O₃"], "model": "The clean cell has 285 atoms and is 11.5 × 11.5 Å in the plane. It repeats 13 Å of Al₀.₂₅Ga₀.₇₅N and 11 Å of amorphous Al₂O₃, with no vacuum. The cell is a periodic stack of 13 Å of Al₀.₂₅Ga₀.₇₅N(0001), at GaN's r²SCAN lattice in the plane, and 11 Å of amorphous Al₂O₃, of about 3.2 g/cm³. The alloy's Al atoms lie at random, while its band edges are those of an ordered crystal. The channel's two faces have 12 N–Al, 10 Ga–O, 4 Al–O, 3 N–H and 1 Ga–H bonds. The film has just enough oxygen to close every shell. The learned potentials NEP89 and PET-MAD melted the film and cooled it over about 110 ps, with restraints that kept the faces' chosen bonds, the layers and a small dipole, and hindered its crystallising. It was chosen from several such quenches for a clean gap and a weak field in the channel, in r²SCAN, as Al₂O₃ on GaN(0001), whose elements were then changed. r²SCAN made and undid 24 defects in it, to let it settle, and relaxed its atoms and its period. A real interface has many local structures, and this is only one model. The disorder of so small a cell leaves a built-in field of about 0.6 V/nm in the film, in HSE06, which shifts its levels with depth. The Al₂O₃ has partly ordered, following the crystal, with its O in five planes, so it is no true glass, though its band edges are taken as the glass's.", "method": "Plane-wave PAW DFT in our DFT code, with waves that fade out about a cutoff of 510 eV and end at 561, the one k-point (¼, ¼, ¼) and 0.01 eV of Gaussian smearing. The meta-GGA r²SCAN and the screened hybrid HSE06 each relaxed all the atoms, at a fixed lattice. The learned potential PET-MAD, which knows no charge, relaxed 78 starts near this site and proposed 26 forms. Rough neutral single points, and then the relaxed states' orbitals, suggested which charges could be stable with the Fermi level between about -0.2 and 5.2 eV on HSE06's scale below. No charge past ±4 was tried, nor past ±2 in a cell that differs from the clean one only by an O atom or an added H. r²SCAN relaxed the likeliest forms, and some that were built by rule, with the charge +2, +1, 0, −1 or −2. In each charge that it held, it also relaxed any new form among the lowest two that another learned potential found from those forms and 32 or more distortions. That search had two rounds, whose starts and forms are counted together, repeats included. The second had more and other distortions, and handed up to twice as many forms to r²SCAN. HSE06 relaxed the lowest of them and further starts, with the charge +2, +1, 0, −1 or −2. Each charge's lowest state was then solved again, in every functional, with a free spin and a search for lower electronic states. A charge counts only if it stays at the defect. Its periodic images are removed by this study's own solution of Komsa and Pasquarello's model, with a Gaussian charge and a fitted dipole between layers of calculated permittivity, lined up at the far atoms. As a check, HSE06 relaxed each state again in a cell of twice the area, without that search. A layer's band edges are calculated apart, in the same functional on a k-mesh, and lined up by the potential at its inner atoms. They are the bulk material's, and lack a thin layer's confinement, though a monolayer's are those of the lone sheet. A crystal's have r²SCAN's shift from spin–orbit coupling, which nothing else has, and a glass's lie in the tails of its bands. No energy has vibrations or temperature.", "known_errors": "Against 10 measured levels of dangling bonds at Si and SiC under SiO₂, HSE06 was 0.58 eV off on average (28% of the gap). That failed our check, as it did no better between like cases than predicting no change. On Si its +1/0 levels were on average 0.31 eV too low (28%), and its 0/−1 levels 0.13 eV too high (12%). On SiC those of a C adatom over a second-layer C, which may not be the measured centre, were 2.01 eV too high (62%). On the hollow site, which was tried afterwards, its +1/0 level was 0.43 eV too low (13%), and its 0/−1 level 0.92 eV too high (28%). Against 46 measured levels of main-group defects in bulk crystals, placed in the middle of such stacks' channels, HSE06 gave a value for 43, and was 0.13 eV off on average (7% of the gap). That missed our marks, but beat predicting no change between like cases. Against 24 measured levels of transition metals placed likewise, HSE06 was 0.18 eV off on average (13% of the gap). That passed our check. Against 9 measured levels in insulators, which are less surely assigned, HSE06 gave a value for 7, and was 0.54 eV off on average (8% of the insulator's calculated gap), mostly too low. That missed our marks, but beat predicting no change between like cases. Against 36 measured valence offsets at insulators, HSE06 was 0.73 eV off on average (36% of their size), mostly too low. That missed our marks, but beat predicting no change between like cases. HSE06's isotropic hyperfine couplings were a median of 22% from 9 measured ones. That missed our marks, but beat predicting no change between like cases. This stack's HSE06 barrier for holes from Al₀.₂₅Ga₀.₇₅N into amorphous Al₂O₃, at its (0001) face, is 0.77 eV (77%) under the median of 2 laboratories' measurements. This stack's HSE06 barrier for electrons from Al₀.₂₅Ga₀.₇₅N into amorphous Al₂O₃, at its (0001) face, is 0.64 eV (30%) under one laboratory's measurement. A 4×4 k-mesh moved r²SCAN's formation energies of seven defects by up to 0.03 eV (about 1%) in a stack on Si that is 12 Å wide, and a Si vacancy's by 0.18 eV (about 5%) in one of 11 Å. The search for forms had one round unless the method says two, and it can miss a lower one, above all in a glass. After one round, a harder search put some charge over 0.1 eV lower in r²SCAN in 18 of 70 random defects, by 0.55 eV on average (19% of those formation energies) and up to 1.3. After two, a third round did so in 8 of 50 others, by 0.47 eV on average (23% of those formation energies) and up to 1.0. A state with fewer than two unpaired electrons had our DFT code's light search for lower electronic states, and its standard one lowered none of 180 such states. In 139 defects, VASP's r²SCAN levels on the same structures differed by 0.02 eV on average (0.8% of the first layer's HSE06 gap).", "notes": ["In HSE06 these atoms have left their sites in the clean stack, by up to 2.7 Å: in charge +2, +1, −1 and −2, N126. The energies and levels of such a charge include that rearrangement.", "In HSE06's charge +2, +1 and −2 the added atom has pushed one of the stack's own over 2 Å away. The place given is the added atom's, and the trap may lie several Å from it.", "In charge −1 it lies 2.1 Å into the Al₀.₂₅Ga₀.₇₅N from interface 1, the Ga face, (0001), of Al₀.₂₅Ga₀.₇₅N under Al₂O₃.", "In charge −2 it lies 1.7 Å into the Al₀.₂₅Ga₀.₇₅N from interface 1, the Ga face, (0001), of Al₀.₂₅Ga₀.₇₅N under Al₂O₃."], "conventions": "Edges, levels and orbitals count from each functional's own valence edge of Al₀.₂₅Ga₀.₇₅N, where that layer comes nearest to the defect. A formation energy has the Fermi level there, and exchanges atoms with O₂ molecules. Atoms keep their numbers in the clean stack. The near atoms' places count from the defect's centre, with z across the layers. Each is at its periodic image nearest that, so a bond may cross the cell's edge. An IAO charge is an atom's charge in our DFT code's intrinsic atomic orbitals. A distortion includes any shift of whole layers against each other, which so small a cell can exaggerate.", "band_edges_eV": {"HSE06": {"Al₀.₂₅Ga₀.₇₅N": {"valence": 0.0, "conduction": 3.71}, "amorphous Al₂O₃": {"valence": -0.23, "conduction": 5.21}}, "HISS": {"Al₀.₂₅Ga₀.₇₅N": {"valence": 0.0, "conduction": 4.6}, "amorphous Al₂O₃": {"valence": -0.44, "conduction": 6.06}}, "TASK": {"Al₀.₂₅Ga₀.₇₅N": {"valence": 0.0, "conduction": 3.67}, "amorphous Al₂O₃": {"valence": -0.08, "conduction": 6.04}}, "r²SCAN": {"Al₀.₂₅Ga₀.₇₅N": {"valence": 0.0, "conduction": 2.89}, "amorphous Al₂O₃": {"valence": 0.03, "conduction": 4.41}}, "G₀W₀ from HSE06, in the bulk crystal, on HSE06's scale, with no like correction to the defect's levels": {"known_error": "G₀W₀'s edges aren't shown to be better than the hybrids'. It has no vertex terms or vibrations, its gap of Si is 1.41 eV, or 26% over the 1.12 measured at room temperature, and a start from r²SCAN made seven crystals' gaps 6 to 15% narrower.", "Al₀.₂₅Ga₀.₇₅N": {"valence": -0.83, "conduction": 3.65}}}, "lowest held charges as the Fermi level rises through the gap of Al₀.₂₅Ga₀.₇₅N": {"HSE06": ["+2", "+1", "0", "−2"], "HISS": ["+2", "+1", "0", "−2"], "TASK": ["+2", "+1", "0", "−2"], "r²SCAN": ["+2", "+1", "0", "−2"]}, "charge_transition_levels": [{"charges": "+2/+1", "eV": {"HSE06": 0.89, "HISS": 1.19, "TASK": 0.59, "r²SCAN": 0.43}, "against Al₀.₂₅Ga₀.₇₅N": {"in the gap": ["HSE06", "HISS", "TASK", "r²SCAN"]}, "in_HSE06": {"both_charges_can_be_the_lowest": true, "mass_weighted_distortion_angstrom_root_u": 6.3, "note": "The two charges differ in their bonds, so the distortion and any relaxation energy include that rebonding, which may have a barrier.", "from the edges of Al₀.₂₅Ga₀.₇₅N, eV": {"over_valence": 0.89, "under_conduction": 2.82}, "from the edges of amorphous Al₂O₃, eV": {"over_valence": 1.12, "under_conduction": 4.32}, "at the fixed atoms of charge +2": {"vertical_level_eV": 2.39, "relaxation_energy_eV": 1.49}, "at the fixed atoms of charge +1": {"vertical_level_eV": -0.31, "relaxation_energy_eV": 1.21}, "eV in a cell of twice the area": 0.76}}, {"charges": "+1/0", "eV": {"HSE06": 1.3, "HISS": 1.79, "TASK": 0.65, "r²SCAN": 0.71}, "against Al₀.₂₅Ga₀.₇₅N": {"in the gap": ["HSE06", "HISS", "TASK", "r²SCAN"]}, "in_HSE06": {"both_charges_can_be_the_lowest": true, "mass_weighted_distortion_angstrom_root_u": 11.0, "note": "The two charges differ in their bonds, so the distortion and any relaxation energy include that rebonding, which may have a barrier.", "from the edges of Al₀.₂₅Ga₀.₇₅N, eV": {"over_valence": 1.3, "under_conduction": 2.41}, "from the edges of amorphous Al₂O₃, eV": {"over_valence": 1.53, "under_conduction": 3.91}, "at the fixed atoms of charge +1": {"vertical_level_eV": 2.81, "relaxation_energy_eV": 1.51}, "eV in a cell of twice the area": 1.41}}, {"charges": "0/−1", "eV": {"HSE06": 3.29, "HISS": 3.9, "TASK": 2.44, "r²SCAN": 2.45}, "against Al₀.₂₅Ga₀.₇₅N": {"in the gap": ["HSE06", "HISS", "TASK", "r²SCAN"]}, "in_HSE06": {"both_charges_can_be_the_lowest": false, "mass_weighted_distortion_angstrom_root_u": 11.0, "note": "The two charges differ in their bonds, so the distortion and any relaxation energy include that rebonding, which may have a barrier.", "from the edges of Al₀.₂₅Ga₀.₇₅N, eV": {"over_valence": 3.29, "under_conduction": 0.42}, "from the edges of amorphous Al₂O₃, eV": {"over_valence": 3.52, "under_conduction": 1.92}, "at the fixed atoms of charge −1": {"vertical_level_eV": 0.32, "relaxation_energy_eV": 2.97}, "eV in a cell of twice the area": 3.34}}, {"charges": "0/−2", "eV": {"HSE06": 3.14, "HISS": 3.78, "TASK": 2.42, "r²SCAN": 2.44}, "against Al₀.₂₅Ga₀.₇₅N": {"in the gap": ["HSE06", "HISS", "TASK", "r²SCAN"]}, "in_HSE06": {"both_charges_can_be_the_lowest": true, "mass_weighted_distortion_angstrom_root_u": 14.7, "note": "The two charges differ in their bonds, so the distortion and any relaxation energy include that rebonding, which may have a barrier.", "from the edges of Al₀.₂₅Ga₀.₇₅N, eV": {"over_valence": 3.14, "under_conduction": 0.57}, "from the edges of amorphous Al₂O₃, eV": {"over_valence": 3.37, "under_conduction": 2.07}, "eV in a cell of twice the area": 3.18}}, {"charges": "−1/−2", "eV": {"HSE06": 3.0, "HISS": 3.67, "TASK": 2.39, "r²SCAN": 2.43}, "against Al₀.₂₅Ga₀.₇₅N": {"in the gap": ["HSE06", "HISS", "TASK", "r²SCAN"]}, "in_HSE06": {"both_charges_can_be_the_lowest": false, "mass_weighted_distortion_angstrom_root_u": 7.9, "note": "The two charges differ in their bonds, so the distortion and any relaxation energy include that rebonding, which may have a barrier.", "from the edges of Al₀.₂₅Ga₀.₇₅N, eV": {"over_valence": 3.0, "under_conduction": 0.72}, "from the edges of amorphous Al₂O₃, eV": {"over_valence": 3.22, "under_conduction": 2.22}, "at the fixed atoms of charge −1": {"vertical_level_eV": 4.45, "relaxation_energy_eV": 1.46}, "at the fixed atoms of charge −2": {"vertical_level_eV": 1.55, "relaxation_energy_eV": 1.45}, "eV in a cell of twice the area": 3.03}}], "U = E(q+1) + E(q−1) − 2E(q), in eV, by q": {"+1": {"HSE06": 0.41, "HISS": 0.6, "TASK": 0.06, "r²SCAN": 0.29}, "0": {"HSE06": 1.99, "HISS": 2.11, "TASK": 1.79, "r²SCAN": 1.74}, "−1": {"HSE06": -0.3, "HISS": -0.24, "TASK": -0.04, "r²SCAN": -0.03}}, "charge_states": [{"charge": "+2", "formation_energy_eV": {"HSE06": -1.5, "HISS": -2.52, "r²SCAN": -0.59}, "in_HSE06": {"net_spin_moment_mu_B": 2, "atoms": [{"atom": "O286", "bonds_angstrom": {"Al147": 1.879, "Ga111": 1.943, "Ga140": 2.019, "Ga144": 2.238}, "bond_angles_degrees": [105.2, 106.2, 107.6, 108.3, 110.5, 118.6], "iao_charge": -0.74}, {"atom": "N99", "bonds_angstrom": {"N126": 1.26, "Ga120": 1.979, "Ga84": 2.017}, "bond_angles_degrees": [112.5, 116.3, 131.2], "iao_charge": -0.26, "iao_charge_in_the_clean_stack": -0.91}, {"atom": "N126", "bonds_angstrom": {"N99": 1.26, "Al115": 1.92, "Ga111": 1.943}, "bond_angles_degrees": [106.9, 111.1, 140.4], "iao_charge": -0.35, "iao_charge_in_the_clean_stack": -0.9}, {"atom": "Ga111", "bonds_angstrom": {"N95": 1.868, "N102": 1.879, "O286": 1.943, "N126": 1.943}, "bond_angles_degrees": [92.9, 99.8, 111.5, 113.5, 115.7, 119.7], "iao_charge": 0.93, "iao_charge_in_the_clean_stack": 0.85}, {"atom": "Al115", "bonds_angstrom": {"N100": 1.854, "N130": 1.863, "N103": 1.865, "N126": 1.92}, "bond_angles_degrees": [93.6, 97.7, 111.6, 116.4, 116.7, 117.6], "iao_charge": 1.1, "iao_charge_in_the_clean_stack": 1.08}, {"atom": "Ga140", "bonds_angstrom": {"O155": 1.865, "N122": 1.905, "N127": 1.906, "O286": 2.019}, "bond_angles_degrees": [101.2, 101.6, 105.1, 107.6, 119.3, 123.3], "iao_charge": 1.0, "iao_charge_in_the_clean_stack": 0.94}, {"atom": "Ga144", "bonds_angstrom": {"H159": 1.532, "N135": 1.935, "N130": 1.944, "O286": 2.238}, "bond_angles_degrees": [86.7, 110.1, 112.4, 113.2, 113.3, 118.2], "iao_charge": 0.73, "iao_charge_in_the_clean_stack": 0.66}, {"atom": "Al147", "bonds_angstrom": {"O162": 1.733, "O286": 1.879, "N129": 1.888, "N132": 1.895}, "bond_angles_degrees": [103.9, 105.1, 105.4, 109.9, 113.1, 118.3], "iao_charge": 1.2, "iao_charge_in_the_clean_stack": 1.15}], "new_bonds_angstrom": {"N99–N126": 1.26, "Ga111–O286": 1.94, "Al115–N126": 1.92, "Ga140–O286": 2.02, "Ga144–O286": 2.24, "Al147–O286": 1.88}, "broken_bonds_angstrom": {"N99–Ga111": 2.67, "N99–Al115": 2.59, "N126–Ga140": 4.05, "N126–Ga144": 2.78, "N126–Al147": 4.22}, "largest_move_of_a_host_atom_angstrom": {"within 5 Å": 2.69, "beyond": 0.36}, "hirshfeld_spins": {"N99": 0.78, "N126": 0.68}, "hyperfine_couplings_MHz": [{"atom": "Ga111", "isotope": "Ga-69", "isotropic": 95.6, "principal_values": [83.3, 84.4, 118.9]}, {"atom": "Ga120", "isotope": "Ga-69", "isotropic": 36.2, "principal_values": [23.7, 24.3, 60.7]}, {"atom": "N99", "isotope": "N-14", "isotropic": 14.6, "principal_values": [-10.1, 12.4, 41.4]}, {"atom": "Ga84", "isotope": "Ga-69", "isotropic": 18.2, "principal_values": [7.6, 8.0, 39.1]}], "localised_orbitals": [{"eV": 2.08, "spin": "down", "filling": 0.0, "share_on_the_near_atoms": 0.54, "largest_shares": {"N126": 0.42, "N99": 0.21}}], "included_correction_for_periodic_images_eV": 0.41, "near_atoms_angstrom": {"O286": [0.38, -0.18, -0.92], "Ga140": [-0.92, 1.24, -0.31], "Al147": [0.09, -1.96, -0.36], "O162": [-0.15, -1.87, 1.35], "H159": [2.04, 0.16, 1.09], "Ga144": [2.47, 0.36, -0.36], "O155": [-1.19, 1.68, 1.48], "N122": [-2.58, 0.54, -0.91], "Ga111": [0.25, -0.2, -2.86], "Al228": [-1.34, -1.05, 2.49], "N129": [-1.62, -2.41, -1.04], "N127": [-0.3, 2.91, -1.01], "Al143": [-2.92, -1.23, -0.27], "O158": [-2.89, -1.05, 1.51], "O171": [-0.34, 0.07, 3.43], "N132": [1.47, -3.07, -1.02], "O160": [1.41, 3.03, 1.39], "N126": [1.98, 0.66, -3.08], "N130": [2.87, 2.17, -0.95], "N95": [-0.86, 1.14, -3.54], "N135": [3.76, -0.94, -0.97], "N102": [0.11, -1.95, -3.53], "Al115": [2.83, 2.36, -2.81], "N99": [2.72, -0.01, -3.85], "Ga120": [3.98, -1.17, -2.87], "N100": [1.49, 3.42, -3.51], "N103": [4.55, 2.54, -3.52], "Ga84": [2.43, 0.28, -5.83]}}, "change of HSE06's formation energy in a cell of twice the area, eV": 0.05, "higher_forms_without_the_electronic_search": {"r²SCAN": [{"eV_higher": 0.59, "net_spin_moment_mu_B": 0, "new_bonds_angstrom": {"N99–N126": 1.26, "Ga111–O286": 1.93, "Al115–N126": 2.34, "Ga140–O286": 1.93, "Al147–O286": 1.83}, "broken_bonds_angstrom": {"N99–Ga111": 2.78, "N99–Al115": 2.37, "N126–Ga140": 3.84, "N126–Al147": 3.73}}, {"eV_higher": 0.75, "net_spin_moment_mu_B": 0, "new_bonds_angstrom": {"N99–N126": 1.27, "Ga111–O286": 1.94, "Al115–N126": 1.9, "Ga140–O286": 2.01, "Ga144–O286": 2.2, "Al147–O286": 1.87}, "broken_bonds_angstrom": {"N99–Ga111": 2.78, "N99–Al115": 2.45, "N126–Ga140": 4.09, "N126–Ga144": 2.8, "N126–Al147": 4.3}}]}}, {"charge": "+1", "formation_energy_eV": {"HSE06": -0.61, "HISS": -1.33, "r²SCAN": -0.16}, "in_HSE06": {"net_spin_moment_mu_B": 1, "atoms": [{"atom": "O286", "bonds_angstrom": {"Al147": 1.794, "Ga140": 1.892, "Ga111": 1.938}, "bond_angles_degrees": [107.4, 110.1, 131.8], "iao_charge": -0.79}, {"atom": "N126", "bonds_angstrom": {"N99": 1.354, "Ga111": 1.834, "Ga144": 2.021}, "bond_angles_degrees": [117.4, 118.4, 124.2], "iao_charge": -0.38, "iao_charge_in_the_clean_stack": -0.9}, {"atom": "N99", "bonds_angstrom": {"N126": 1.354, "Al115": 1.937, "Ga84": 2.016, "Ga120": 2.023}, "bond_angles_degrees": [91.3, 91.5, 112.2, 112.5, 121.0, 126.6], "iao_charge": -0.53, "iao_charge_in_the_clean_stack": -0.91}, {"atom": "Ga111", "bonds_angstrom": {"N126": 1.834, "N95": 1.872, "N102": 1.882, "O286": 1.938}, "bond_angles_degrees": [83.3, 109.8, 110.5, 111.0, 112.2, 123.0], "iao_charge": 0.91, "iao_charge_in_the_clean_stack": 0.85}, {"atom": "Ga140", "bonds_angstrom": {"O155": 1.873, "O286": 1.892, "N122": 1.913, "N127": 1.919}, "bond_angles_degrees": [94.5, 100.3, 105.8, 113.3, 119.7, 124.6], "iao_charge": 1.01, "iao_charge_in_the_clean_stack": 0.94}, {"atom": "Al147", "bonds_angstrom": {"O162": 1.734, "O286": 1.794, "N129": 1.886, "N132": 1.904}, "bond_angles_degrees": [97.5, 105.2, 106.1, 114.4, 115.6, 116.1], "iao_charge": 1.21, "iao_charge_in_the_clean_stack": 1.15}], "new_bonds_angstrom": {"N99–N126": 1.35, "Ga111–O286": 1.94, "Ga140–O286": 1.89, "Al147–O286": 1.79}, "broken_bonds_angstrom": {"N99–Ga111": 2.83, "N126–Ga140": 3.74, "N126–Al147": 3.59}, "largest_move_of_a_host_atom_angstrom": {"within 5 Å": 2.1, "beyond": 0.12}, "hirshfeld_spins": {"N126": 0.53, "N99": 0.23}, "hyperfine_couplings_MHz": [{"atom": "Ga111", "isotope": "Ga-69", "isotropic": -94.3, "principal_values": [-100.4, -93.3, -89.3]}, {"atom": "N126", "isotope": "N-14", "isotropic": 26.9, "principal_values": [-6.1, -4.6, 91.5]}, {"atom": "Ga120", "isotope": "Ga-69", "isotropic": 69.3, "principal_values": [57.1, 60.1, 90.7]}, {"atom": "Ga144", "isotope": "Ga-69", "isotropic": -56.4, "principal_values": [-61.0, -54.8, -53.4]}], "localised_orbitals": [{"eV": -0.36, "spin": "up", "filling": 1.0, "share_on_the_near_atoms": 0.33, "largest_shares": {"N126": 0.27, "N99": 0.2, "N91": 0.05}}, {"eV": -0.31, "spin": "up", "filling": 1.0, "share_on_the_near_atoms": 0.38, "largest_shares": {"N126": 0.22, "N99": 0.21, "N130": 0.04, "Ga111": 0.04}}, {"eV": -0.11, "spin": "down", "filling": 1.0, "share_on_the_near_atoms": 0.42, "largest_shares": {"N126": 0.25, "N99": 0.23, "Ga111": 0.04, "Ga144": 0.04}}, {"eV": 2.55, "spin": "down", "filling": 0.0, "share_on_the_near_atoms": 0.58, "largest_shares": {"N126": 0.5, "N99": 0.21}}], "included_correction_for_periodic_images_eV": 0.1, "near_atoms_angstrom": {"O286": [0.02, -0.29, -0.91], "Ga140": [-0.96, 1.22, -0.32], "Al147": [0.03, -2.0, -0.36], "H159": [1.89, 0.19, 0.76], "O162": [-0.14, -1.95, 1.36], "O155": [-1.2, 1.68, 1.48], "Ga144": [2.5, 0.36, -0.65], "N122": [-2.65, 0.54, -0.91], "Ga111": [0.11, -0.3, -2.85], "Al228": [-1.3, -1.12, 2.46], "N127": [-0.29, 2.88, -1.01], "N129": [-1.66, -2.48, -1.03], "N126": [1.85, 0.18, -2.56], "Al143": [-2.92, -1.24, -0.27], "O158": [-2.86, -1.04, 1.52], "O171": [-0.36, 0.04, 3.41], "N132": [1.47, -3.07, -1.01], "O160": [1.43, 3.01, 1.35], "N95": [-0.87, 1.12, -3.56], "N102": [0.04, -2.05, -3.55], "N99": [2.75, 0.44, -3.54], "Al115": [2.97, 2.26, -2.93], "Ga120": [3.97, -1.03, -2.89], "Ga84": [2.41, 0.34, -5.53]}}, "change of HSE06's formation energy in a cell of twice the area, eV": -0.09, "higher_forms_without_the_electronic_search": {"HSE06": [{"eV_higher": 0.14, "net_spin_moment_mu_B": 1, "new_bonds_angstrom": {"N99–N126": 1.36, "Ga111–O286": 1.92, "Ga120–N126": 2.02, "Ga140–O286": 1.92, "Al147–O286": 1.81}, "broken_bonds_angstrom": {"N99–Ga111": 2.6, "N99–Ga120": 2.55, "N126–Ga140": 4.09, "N126–Al147": 3.68}}], "r²SCAN": [{"eV_higher": 0.14, "net_spin_moment_mu_B": 1, "new_bonds_angstrom": {"N99–N126": 1.37, "Ga111–O286": 1.93, "Ga120–N126": 2.01, "Ga140–O286": 1.92, "Al147–O286": 1.81}, "broken_bonds_angstrom": {"N99–Ga111": 2.6, "N99–Ga120": 2.55, "N126–Ga140": 4.09, "N126–Al147": 3.67}}, {"eV_higher": 0.4, "net_spin_moment_mu_B": 1, "new_bonds_angstrom": {"Ga111–O286": 1.99, "N126–O286": 1.38, "Al147–O286": 1.83}, "broken_bonds_angstrom": {"Ga111–N126": 2.98, "N126–Al147": 2.63}}, {"eV_higher": 0.78, "net_spin_moment_mu_B": 1, "new_bonds_angstrom": {"N126–O286": 1.36, "Ga140–O286": 1.85}, "broken_bonds_angstrom": {"N126–Ga140": 2.84}}, {"eV_higher": 0.84, "net_spin_moment_mu_B": 1, "new_bonds_angstrom": {"Ga107–O286": 1.98, "N122–O286": 1.35, "Al143–O286": 1.86}, "broken_bonds_angstrom": {"Ga107–N122": 2.78, "N122–Al143": 2.59}}, {"eV_higher": 0.89, "net_spin_moment_mu_B": 1, "new_bonds_angstrom": {"N129–O286": 1.37, "Al143–O286": 1.84, "Al147–O286": 1.89}, "broken_bonds_angstrom": {"N129–Al143": 2.68, "N129–Al147": 2.64}}, {"eV_higher": 1.03, "net_spin_moment_mu_B": 1, "new_bonds_angstrom": {"N102–O286": 1.36, "Ga111–O286": 1.99, "Al114–O286": 1.84}, "broken_bonds_angstrom": {"N102–Ga111": 2.71, "N102–Al114": 2.65}}, {"eV_higher": 1.15, "net_spin_moment_mu_B": 1, "new_bonds_angstrom": {"N122–O286": 1.36, "Ga140–O286": 1.98, "Al143–O286": 1.85}, "broken_bonds_angstrom": {"N122–Ga140": 2.65, "N122–Al143": 2.65}}, {"eV_higher": 1.4, "net_spin_moment_mu_B": 1, "new_bonds_angstrom": {"N122–O286": 1.35, "Al143–O286": 1.77}, "broken_bonds_angstrom": {"N122–Al143": 2.89}}]}}, {"charge": "0", "formation_energy_eV": {"HSE06": 0.69, "HISS": 0.46, "r²SCAN": 0.56}, "in_HSE06": {"net_spin_moment_mu_B": 0, "atoms": [{"atom": "O286", "bonds_angstrom": {"N126": 1.462, "Ga140": 1.805, "Al147": 2.049}, "bond_angles_degrees": [62.5, 120.4, 144.0], "iao_charge": -0.52}, {"atom": "N126", "bonds_angstrom": {"O286": 1.462, "Al147": 1.89, "Ga144": 1.922, "Ga111": 1.947}, "bond_angles_degrees": [74.1, 102.1, 112.1, 116.3, 120.8, 125.2], "iao_charge": -0.56, "iao_charge_in_the_clean_stack": -0.9}, {"atom": "Ga140", "bonds_angstrom": {"O286": 1.805, "O155": 1.863, "N127": 1.892, "N122": 1.898}, "bond_angles_degrees": [97.9, 101.4, 106.0, 109.7, 116.4, 122.7], "iao_charge": 0.99, "iao_charge_in_the_clean_stack": 0.94}], "new_bonds_angstrom": {"N126–O286": 1.46, "Ga140–O286": 1.81, "Al147–O286": 2.05}, "broken_bonds_angstrom": {"N126–Ga140": 2.84}, "largest_move_of_a_host_atom_angstrom": {"within 5 Å": 0.46, "beyond": 0.3}, "included_correction_for_periodic_images_eV": 0.0, "near_atoms_angstrom": {"O286": [0.0, 0.0, 0.0], "N126": [0.94, -0.39, -1.05], "Ga140": [-1.09, 1.42, -0.23], "Al147": [0.22, -2.0, -0.38], "O162": [-0.02, -2.14, 1.35], "Ga144": [2.6, 0.3, -0.37], "O155": [-1.35, 1.84, 1.56], "N122": [-2.65, 0.59, -0.92], "H159": [2.61, 0.35, 1.17], "Al228": [-1.17, -1.21, 2.36], "N129": [-1.55, -2.4, -1.02], "Ga111": [0.64, -0.19, -2.96], "Al143": [-2.85, -1.2, -0.26], "N127": [-0.32, 2.95, -1.02], "O158": [-2.77, -1.02, 1.54], "O171": [-0.42, 0.03, 3.37], "O160": [1.4, 2.98, 1.36]}}, "change of HSE06's formation energy in a cell of twice the area, eV": 0.02, "higher_forms_without_the_electronic_search": {"r²SCAN": [{"eV_higher": 0.24, "net_spin_moment_mu_B": 0, "new_bonds_angstrom": {"Ga111–O286": 1.85, "N126–O286": 1.51, "Al147–O286": 1.79, "Al214–O238": 2.19}, "broken_bonds_angstrom": {"Ga111–N126": 3.13}}, {"eV_higher": 0.37, "net_spin_moment_mu_B": 0, "new_bonds_angstrom": {"N129–O286": 1.48, "Al143–O286": 1.74, "Al147–O286": 1.93}, "broken_bonds_angstrom": {"N129–Al143": 2.92}}, {"eV_higher": 0.45, "net_spin_moment_mu_B": 0, "new_bonds_angstrom": {"N99–N126": 1.5, "Ga111–O286": 1.96, "Al115–N126": 1.96, "Ga140–O286": 1.88, "Al147–O286": 1.78}, "broken_bonds_angstrom": {"N99–Ga111": 2.81, "N126–Ga140": 3.61, "N126–Al147": 3.75}}, {"eV_higher": 0.58, "net_spin_moment_mu_B": 0, "new_bonds_angstrom": {"Ga107–O286": 1.83, "N122–O286": 1.47, "Al143–O286": 1.86}, "broken_bonds_angstrom": {"Ga107–N122": 2.98}}, {"eV_higher": 0.68, "net_spin_moment_mu_B": 0, "new_bonds_angstrom": {"N102–O286": 1.47, "Ga111–O286": 1.83, "Al114–O286": 1.92, "Al147–O286": 2.22}, "broken_bonds_angstrom": {"N102–Ga111": 2.94}}, {"eV_higher": 0.77, "net_spin_moment_mu_B": 0, "new_bonds_angstrom": {"N122–O286": 1.47, "Ga140–O286": 1.82, "Al143–O286": 1.87}, "broken_bonds_angstrom": {"N122–Ga140": 2.9}}]}}, {"charge": "−1", "formation_energy_eV": {"HSE06": 3.98, "HISS": 4.36, "r²SCAN": 3.01}, "in_HSE06": {"net_spin_moment_mu_B": 1, "atoms": [{"atom": "O286", "bonds_angstrom": {"Ga111": 1.8, "Al147": 1.823, "Ga140": 2.067}, "bond_angles_degrees": [100.6, 126.3, 130.9], "iao_charge": -0.77}, {"atom": "N126", "bonds_angstrom": {"Ga144": 1.888, "Ga140": 1.975, "Al147": 2.058}, "bond_angles_degrees": [95.9, 114.4, 120.3], "iao_charge": -0.67, "iao_charge_in_the_clean_stack": -0.9}, {"atom": "Ga111", "bonds_angstrom": {"O286": 1.8, "N99": 1.932, "N95": 1.935, "N102": 1.937}, "bond_angles_degrees": [91.9, 94.1, 114.0, 115.4, 116.3, 121.8], "iao_charge": 0.92, "iao_charge_in_the_clean_stack": 0.85}], "new_bonds_angstrom": {"Ga111–O286": 1.8, "Ga140–O286": 2.07, "Al147–O286": 1.82, "Al214–O238": 2.12}, "broken_bonds_angstrom": {"Ga111–N126": 3.61}, "largest_move_of_a_host_atom_angstrom": {"within 5 Å": 1.39, "beyond": 0.4}, "hirshfeld_spins": {"N126": 0.69, "O286": 0.18}, "hyperfine_couplings_MHz": [{"atom": "O286", "isotope": "O-17", "isotropic": -90.0, "principal_values": [-157.6, -56.4, -56.0]}, {"atom": "Ga144", "isotope": "Ga-69", "isotropic": -106.9, "principal_values": [-110.7, -109.1, -101.1]}, {"atom": "N126", "isotope": "N-14", "isotropic": 24.6, "principal_values": [-13.1, -12.8, 99.8]}, {"atom": "Ga140", "isotope": "Ga-69", "isotropic": -94.8, "principal_values": [-98.8, -96.5, -89.0]}], "localised_orbitals": [{"eV": 0.7, "spin": "up", "filling": 1.0, "share_on_the_near_atoms": 0.84, "largest_shares": {"N126": 0.44, "O286": 0.28}}, {"eV": 4.25, "spin": "down", "filling": 0.0, "share_on_the_near_atoms": 0.83, "largest_shares": {"N126": 0.54, "O286": 0.16}}], "included_correction_for_periodic_images_eV": 0.1, "near_atoms_angstrom": {"N126": [0.86, -0.01, 0.4], "Ga140": [-0.66, 1.08, -0.24], "O286": [-0.03, -0.42, -1.51], "Al147": [0.17, -1.8, -0.34], "O162": [-0.25, -2.2, 1.34], "Ga144": [2.63, 0.42, -0.11], "O155": [-1.24, 1.78, 1.55], "N122": [-2.49, 0.54, -0.85], "Al228": [-1.27, -1.25, 2.42], "N127": [-0.26, 2.84, -1.02], "N129": [-1.62, -2.47, -0.98], "Al143": [-2.88, -1.24, -0.25], "Ga111": [0.58, -0.21, -3.19], "O158": [-2.86, -1.03, 1.57], "O171": [-0.44, -0.03, 3.4], "O160": [1.51, 2.98, 1.34], "H159": [3.55, 0.71, 1.14], "N95": [-0.75, 1.12, -3.65], "N102": [0.13, -2.03, -3.66], "N99": [2.4, 0.35, -3.55]}}, "change of HSE06's formation energy in a cell of twice the area, eV": 0.07, "higher_forms_without_the_electronic_search": {"HSE06": [{"eV_higher": 0.09, "net_spin_moment_mu_B": 1, "new_bonds_angstrom": {"Ga111–O286": 1.83, "Ga140–O286": 2.12, "Al147–O286": 1.76, "Al214–O238": 2.12}, "broken_bonds_angstrom": {"Ga111–N126": 3.91, "N126–Al147": 2.86}}], "r²SCAN": [{"eV_higher": 0.08, "net_spin_moment_mu_B": 1, "new_bonds_angstrom": {"Ga111–O286": 1.83, "Ga140–O286": 2.11, "Al147–O286": 1.76, "Al214–O238": 2.09}, "broken_bonds_angstrom": {"Ga111–N126": 3.94, "N126–Al147": 2.89, "O238–Al279": 2.31}}, {"eV_higher": 0.2, "net_spin_moment_mu_B": 1, "new_bonds_angstrom": {"Ga111–O286": 1.8, "Ga144–O286": 2.11, "Al147–O286": 1.83, "Al214–O238": 2.08}, "broken_bonds_angstrom": {"Ga111–N126": 3.66}}, {"eV_higher": 0.9, "net_spin_moment_mu_B": 1, "new_bonds_angstrom": {"Al114–O286": 1.86, "Al143–O286": 2.13, "Al147–O286": 1.75}, "broken_bonds_angstrom": {"N129–Al147": 3.05}}]}}, {"charge": "−2", "formation_energy_eV": {"HSE06": 6.98, "HISS": 8.03, "r²SCAN": 5.44}, "in_HSE06": {"net_spin_moment_mu_B": 0, "atoms": [{"atom": "O286", "bonds_angstrom": {"Al147": 1.779, "Ga111": 1.847, "Ga140": 2.078}, "bond_angles_degrees": [111.2, 117.9, 121.1], "iao_charge": -0.8}, {"atom": "Ga111", "bonds_angstrom": {"O286": 1.847, "N95": 1.934, "N99": 1.94, "N102": 1.942}, "bond_angles_degrees": [99.3, 106.7, 110.7, 111.3, 113.2, 115.0], "iao_charge": 0.92, "iao_charge_in_the_clean_stack": 0.85}, {"atom": "N126", "bonds_angstrom": {"Ga140": 1.913, "Ga144": 1.917, "Al279": 2.06}, "bond_angles_degrees": [84.6, 109.3, 131.3], "iao_charge": -0.94, "iao_charge_in_the_clean_stack": -0.9}, {"atom": "Al147", "bonds_angstrom": {"O162": 1.753, "O286": 1.779, "N132": 1.887, "N129": 1.902}, "bond_angles_degrees": [98.2, 104.9, 108.0, 112.3, 116.0, 117.3], "iao_charge": 1.2, "iao_charge_in_the_clean_stack": 1.15}, {"atom": "O238", "bonds_angstrom": {"Al283": 1.758, "Al213": 1.836, "Al214": 1.978}, "bond_angles_degrees": [114.5, 121.5, 123.7], "iao_charge": -0.87, "iao_charge_in_the_clean_stack": -0.88}, {"atom": "Al279", "bonds_angstrom": {"O180": 1.818, "O155": 1.824, "O160": 1.832, "O156": 2.031, "N126": 2.06}, "iao_charge": 1.24, "iao_charge_in_the_clean_stack": 1.33}], "new_bonds_angstrom": {"Ga111–O286": 1.85, "N126–Al279": 2.06, "Ga140–O286": 2.08, "Al147–O286": 1.78, "Al214–O238": 1.98}, "broken_bonds_angstrom": {"Ga111–N126": 4.25, "N126–Al147": 3.43, "O238–Al279": 2.97}, "largest_move_of_a_host_atom_angstrom": {"within 5 Å": 2.29, "beyond": 0.6}, "localised_orbitals": [{"eV": 1.11, "spin": "both", "filling": 1.0, "share_on_the_near_atoms": 0.68, "largest_shares": {"N126": 0.43, "H159": 0.08, "Ga140": 0.07}}, {"eV": 1.81, "spin": "both", "filling": 1.0, "share_on_the_near_atoms": 0.76, "largest_shares": {"N126": 0.64}}], "included_correction_for_periodic_images_eV": 0.35, "near_atoms_angstrom": {"Ga140": [-0.61, 1.03, -0.14], "O286": [0.4, -0.46, -1.19], "N126": [0.87, 0.9, 1.08], "Al147": [0.1, -2.06, -0.47], "O162": [-0.14, -2.13, 1.26], "Ga144": [2.47, 0.51, 0.09], "N122": [-2.44, 0.49, -0.85], "O155": [-1.46, 1.85, 1.52], "Al228": [-1.22, -1.23, 2.34], "N127": [-0.23, 2.83, -1.01], "Ga111": [0.59, -0.25, -3.01], "Al143": [-2.91, -1.25, -0.25], "N129": [-1.66, -2.52, -1.02], "Al279": [0.14, 2.67, 1.84], "O158": [-2.84, -1.05, 1.56], "O171": [-0.51, -0.05, 3.4], "N132": [1.48, -3.22, -1.05], "N95": [-0.73, 1.05, -3.56], "H159": [3.76, 0.69, 1.06], "O160": [1.75, 3.37, 1.34], "N102": [0.11, -2.04, -3.58], "N99": [2.37, 0.32, -3.53], "Al213": [-2.7, 2.07, 2.69], "O180": [0.68, 2.57, 3.57], "O156": [-0.95, 4.31, 1.33], "O238": [-2.14, 3.62, 3.5], "Al214": [-1.88, 5.33, 2.55], "Al283": [-1.62, 3.63, 5.18]}}, "change of HSE06's formation energy in a cell of twice the area, eV": 0.1, "higher_forms_without_the_electronic_search": {"HSE06": [{"eV_higher": 0.06, "net_spin_moment_mu_B": 0, "new_bonds_angstrom": {"Ga111–O286": 1.81, "Al114–O286": 1.98, "Al147–O286": 1.85, "Al214–O238": 2.06}, "broken_bonds_angstrom": {"Ga111–N126": 3.38, "O238–Al279": 2.36}}], "r²SCAN": [{"eV_higher": 0.11, "net_spin_moment_mu_B": 0, "new_bonds_angstrom": {"Ga111–O286": 1.81, "Al114–O286": 2.0, "Al147–O286": 1.85, "Al214–O238": 2.04}, "broken_bonds_angstrom": {"Ga111–N126": 3.42, "O238–Al279": 2.39}}]}}], "to_add_to_HSE06's_formation_energies_eV": {"with O from amorphous Al₂O₃ that is in equilibrium with the element Al": 5.0}, "agreement_of_the_functionals": {"formation_energies_of_one_sign": "5 of 5"}, "run_times": ["r²SCAN relaxation in our DFT code, 11 runs (285 to 286 atoms): 55 to 1,252 s each on 16 vCPUs (AMD EPYC, Intel Xeon).", "search of the defect's forms with the learned potential PET-MAD, 2 runs (286 atoms): 317 to 330 s each on 16 vCPUs (Intel Xeon).", "r²SCAN single point with a search for lower states in our DFT code (285 atoms): 111 s on 16 vCPUs (AMD EPYC).", "r²SCAN rough single points on the proposed forms in our DFT code, 7 runs (286 atoms): 43 to 368 s each on 16 vCPUs (AMD EPYC 9755, Intel Xeon, Intel Xeon 6975P-C).", "r²SCAN relaxation in our DFT code, 31 runs (285 to 286 atoms): 11 to 27 s each on one H100.", "relaxations with a learned potential, and not DFT, 10 runs (286 atoms): 5 to 22 s each on one shared H100.", "r²SCAN single point with a search for lower states in our DFT code, 6 runs (286 atoms): 12 to 22 s each on one H100.", "HSE06 relaxation in our DFT code (285 atoms): 322 s on 16 vCPUs (AMD EPYC).", "HSE06 single point with a search for lower states in our DFT code (285 atoms): 36 s on one H200.", "HSE06 relaxation in our DFT code, 13 runs (286 to 571 atoms): 16 to 85 s each on one H100.", "HSE06 single point with a search for lower states in our DFT code, 12 runs (286 atoms): 36 to 312 s each on one H100.", "HISS single point with a search for lower states in our DFT code, 5 runs (286 atoms): 51 to 101 s each on one H100.", "HISS single point with a search for lower states in our DFT code (285 atoms): 59 s on one H200.", "TASK single point with a search for lower states in our DFT code, 5 runs (286 atoms): 12 to 24 s each on one H100.", "TASK single point with a search for lower states in our DFT code (285 atoms): 141 s on 16 vCPUs (AMD EPYC).", "HSE06 relaxation in our DFT code (570 atoms): 31 s on one H200."]}